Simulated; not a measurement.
{"formula": "Rb3K4AgBr8", "space_group": "C2/m", "property": "refractive index and optical absorption", "method": {"name": "r²SCAN+rVV10 by independent particles, moved to HSE06's gap, without excitons, local fields, phonons or spin–orbit coupling", "program": "dft", "known_error": "In our tests on 54 crystals with direct gaps over 1.2 eV, it missed the refractive index measured below the gap by 3% on average, while Abbe numbers were about a quarter too high, and absorption near the edge was often only half the measured."}, "notes": ["The onsets rest on HSE06's gap, which is too narrow in such halides, and leave out excitons, which lower a real edge and so take back part of that error. In our tests on five, that gap lay from 1.5 eV under the measured edge of absorption to 0.3 above it.", "The remaining notes are on the crystal's structure and ground state.", "r²SCAN+rVV10 puts Cu's and Ag's filled d levels too high, so such a compound's gap is typically 1 to 2 eV too narrow, and can close."], "values": {"refractive_index_at_long_wavelengths": 1.66, "electronic_permittivity": 2.75, "refractive_index_at_589_nm": 1.68, "refractive_index_at_589_nm_by_polarisation": {"nearly perpendicular to the bc plane": 1.68, "along b": 1.69, "at 6° from c": 1.69}, "birefringence_at_long_wavelengths": 0.011, "birefringence_at_589_nm": 0.013, "abbe_number": 35, "onset_of_direct_absorption_at_1_per_μm_eV": 4.97, "onset_above_band_gap_eV": 0.74, "onset_of_direct_absorption_at_10_per_μm_eV": 5.66, "direct_absorption_at_589_nm_per_μm": 0, "efficiency_of_an_ideal_solar_cell_0.5_μm_thick_by_direct_absorption_percent": 0.0}, "structure": {"cell": {"a": 16.053, "b": 9.276, "c": 9.232, "beta": 124.9}, "sites": [["Rb", "2a", 0, 0, 0], ["Rb", "4e", 0.25, 0.25, 0], ["K", "2c", 0, 0, 0.5], ["K", "2d", 0, 0.5, 0.5], ["K", "4f", 0.25, 0.25, 0.5], ["Ag", "2b", 0, 0.5, 0], ["Br", "4i", 0.2508, 0, 0.742], ["Br", "4i", 0.2547, 0, 0.2641], ["Br", "8j", 0.0042, 0.2765, 0.2359]], "relaxed_in": "r²SCAN+rVV10", "starting_structure": "a calculated one from the Alexandria database"}, "ground_state": {"method": "r²SCAN+rVV10", "program": "dft", "energy_above_hull_meV_per_atom": 44, "magnetic_order": "none"}, "notes_on_the_results": {"notes": ["Every transition is moved up by 0.86 eV, which makes the least direct gap 4.24 eV, as in HSE06. That is also its band gap, to within 0.02 eV. The calculated cell is nearly 4 copies of a smaller one, whose bands it folds together, so the least direct gap here may be an indirect gap of that smaller cell.", "The transition across r²SCAN+rVV10's least direct gap, at Γ in this cell's folded zone, is forbidden or nearly so: its Kane energy 2|p|²/m is under 0.01 eV. The first transition at that point whose mean Kane energy is 1 eV or more lies 0.73 eV higher.", "Direct absorption that is under 1 per μm, but can still matter in a thick piece, begins at the least direct gap of 4.24 eV.", "Up to 11 eV, the mean ε₂, smoothed by 0.1 eV, has a peak of 3.6 at 8.0 eV."]}, "run_times": {"this_property": ["HSE06 single point (16 atoms, 2×2×2 k-mesh): 26 s on 16 vCPUs (Intel Xeon).", "r²SCAN+rVV10 single point with independent-particle optics (16 atoms, 3×3×3 k-mesh, 165 bands, k·p interpolation between the k-points): 2.8 min on 4 vCPUs (Intel Xeon).", "r²SCAN+rVV10 single point with independent-particle optics (16 atoms, 3×3×3 k-mesh, 1 k-point for the optics, 39 empty bands): 95 s on 4 vCPUs (Intel Xeon).", "Together these used 24 vCPU-minutes."]}}